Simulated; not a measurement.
{"material": "amorphous SiO₂/largely crystalline HfO₂ with an oxide layer of 75% Al and 25% Ga", "family": "dipole layers between amorphous silica and largely crystalline hafnia", "design": {"dopant": "Ga", "codopant": "Al", "share": 75}, "added_cations_1e14_per_cm2": {"Al": 5.44, "Ga": 1.81}, "method": "Learned potentials made this structure. NEP89 quenched the two films, and PET-MAD relaxed them, and then, with every mass set to 25 u, melted the middle of the stack at 5000 K, held it at 3200 K for 4.5 ps, cooled it to 1400 K in 9 ps and then to 100 K, and relaxed it. r²SCAN at 500 eV (PAW, Γ point, dipole correction) then relaxed it for up to 12 steps, towards 0.12 eV/Å. Atoms tagged 0 stayed where the potentials put them, and those tagged 2 moved as one body. The undoped stacks' and crystalline oxides' values were calculated beforehand in the DFT code, with the same PAW files. A threshold shift is the vacuum step of a blank, which is the same stack with a layer of HfO₂, less this stack's.", "check_against_measurements": "This method missed its check: for six elements, differences between mean shifts were 0.32 V off, where 0.25 was allowed and predicting no change gives 0.44. That supports a large change's direction, and not its size. The other quantities are unchecked. Measured with Al alone, in other stacks: +40 mV for each 10¹⁴/cm² (Suarez-Segovia et al., IEEE Electron Device Letters), and +0.12 V for 0.56 nm of its oxide (Zheng et al., IEEE Transactions on Electron Devices, 2022). No measured shift was compared for Ga.", "limits": "There is no silicon channel, gate metal or fixed charge, and the layer was put at the interface by hand. The potentials have no explicit long-range electrostatics. PET-MAD's energies favour large dipoles more than r²SCAN's do, so it probably exaggerates differences between layers. The slab's free faces can set its gap. The melt's height is fixed by an assumed volume for each oxide, which the added thickness mostly repeats.", "note": "This is one small glass. Its step scatters from glass to glass by 0.6 to 1.2 V, depending on the layer, so only the mean of many is a prediction. A state's shares are as the DFT code divides it among the atoms, and another division would give other shares.", "zero_of_the_shifts": "The blank only adds HfO₂ to HfO₂, which should shift nothing, yet its vacuum step lies 0.26 ± 0.05 V from that of the stack with no layer, for an unknown cause. So the zero of these shifts is unsure by about that much, and those from the blank were mostly more negative than the measured ones.", "threshold_shift_of_all_cells_V": {"mean": 0.193, "standard_error": 0.076, "cells": 128, "mean_from_the_stack_with_no_layer": 0.458}, "r2SCAN": {"vacuum_step_hafnia_less_silica_eV": -0.743, "slab_gap_eV": 3.678, "highest_filled_state_shares": {"Si": 0.0, "O": 0.95, "Hf": 0.01, "Al": 0.04, "Ga": 0.0}, "lowest_empty_state_shares": {"Si": 0.01, "O": 0.44, "Hf": 0.53, "Al": 0.01, "Ga": 0.01}, "threshold_shift_V": -1.189, "largest_force_left_eV_per_angstrom": 0.105, "dopants": {"Al": {"effective_coordination_number": 3.99, "oxygen_bond_angstrom": 1.785, "share_of_its_oxygens_on_Si": 0.24, "share_of_its_oxygens_on_Hf": 0.67}, "Ga": {"effective_coordination_number": 3.83, "oxygen_bond_angstrom": 1.842, "share_of_its_oxygens_on_Si": 0.12, "share_of_its_oxygens_on_Hf": 0.88}}, "Si_O_Si_bridges": 42, "oxygens_on_one_Si": 11, "O_O_bonds": 0}, "structure_from_the_learned_potentials": {"cell_angstrom": [10.5, 10.5, 29.0], "elements": "Si O O O O Si Si O O O Si O Si O O Si Si O Si Si O O O O O O O Si O O Si O O O O O O O Si O Si Si O O Si O Si O O O O Si O O O O Si O O O Si O O Si O O Si O O Si Si Si O Hf Hf O O O O O O O O Hf O Hf O O O O O Hf O Hf O Hf O O O O O Hf Hf O O Hf Hf O O O O O Hf Hf O O O O Hf Hf O O O O Hf Hf O O O O Hf Hf O O Hf Hf O Hf Hf O O O Hf O O Al Al Al Al O O O Ga O Al O O O Al O O O Ga O", "tags": "00000101101101110010101010110010110000110110010101101101111000011010010022122212111111222121212112212111221211122211112212211211122222211221221111111111111111111111", "positions_angstrom": [[2.89, 8.423, 6.046], [7.888, 6.806, 6.394], [8.286, 2.009, 7.373], [9.665, 8.575, 5.898], [4.387, 8.602, 5.471], [7.344, 3.588, 10.148], [6.776, 9.222, 8.928], [3.535, 2.699, 10.471], [1.478, 6.649, 12.499], [8.072, 8.752, 8.064], [8.977, 0.376, 12.698], [0.113, 5.555, 10.497], [1.938, 3.24, 7.113], [7.191, 10.374, 9.99], [7.799, 5.046, 10.726], [9.074, 5.937, 10.163], [1.843, 8.073, 8.587], [3.144, 2.26, 6.634], [8.714, 7.711, 12.408], [1.388, 6.0, 6.588], [4.911, 0.622, 10.811], [4.971, 0.527, 5.881], [4.636, 0.95, 13.765], [1.742, 9.541, 5.689], [8.737, 2.781, 10.218], [8.966, 5.626, 8.582], [8.974, 7.434, 10.793], [8.135, 6.054, 16.347], [0.643, 9.047, 8.046], [0.4, 2.81, 6.809], [10.098, 1.914, 10.359], [2.182, 4.626, 6.35], [5.653, 9.376, 12.305], [6.118, 2.763, 10.808], [7.006, 9.18, 5.636], [5.868, 2.868, 6.325], [1.496, 6.551, 8.119], [10.315, 5.756, 6.29], [5.201, 9.986, 13.982], [6.138, 8.109, 10.047], [8.16, 8.385, 6.469], [6.338, 0.159, 11.372], [1.12, 1.298, 16.24], [10.125, 0.452, 6.418], [8.85, 5.644, 6.959], [0.875, 2.79, 10.885], [0.329, 9.528, 6.508], [1.915, 7.732, 10.178], [4.987, 1.571, 8.385], [0.52, 8.22, 17.948], [4.13, 8.88, 14.465], [9.874, 1.693, 7.39], [6.547, 9.804, 14.801], [7.132, 7.359, 12.518], [2.157, 7.042, 5.611], [4.672, 6.759, 11.971], [5.855, 7.762, 11.634], [2.54, 5.02, 10.863], [8.998, 9.257, 12.803], [5.635, 9.435, 7.801], [4.702, 1.822, 6.792], [6.578, 3.609, 8.687], [3.113, 8.473, 7.663], [1.486, 6.317, 10.96], [9.541, 1.218, 13.926], [1.97, 3.516, 8.698], [2.186, 3.525, 10.269], [10.328, 1.296, 8.875], [8.047, 4.34, 6.495], [4.885, 2.009, 9.987], [7.188, 3.207, 7.217], [5.518, 9.542, 6.187], [3.485, 2.131, 21.702], [10.484, 0.661, 23.095], [0.17, 5.378, 17.654], [6.98, 2.13, 21.706], [5.229, 4.618, 23.471], [5.235, 7.059, 23.522], [1.879, 3.236, 19.806], [5.236, 9.868, 23.468], [1.386, 5.868, 19.109], [5.126, 0.839, 19.652], [8.585, 5.481, 17.862], [3.55, 10.116, 19.292], [3.503, 3.774, 17.689], [0.677, 6.076, 14.242], [10.481, 4.659, 21.514], [10.479, 7.382, 21.709], [10.489, 9.91, 21.51], [0.253, 4.178, 14.495], [1.737, 9.865, 23.466], [5.293, 7.421, 17.996], [3.482, 4.659, 21.516], [3.215, 4.682, 19.471], [10.482, 2.133, 21.708], [7.1, 4.676, 19.373], [3.278, 8.538, 17.554], [3.482, 7.38, 21.712], [8.73, 4.618, 23.47], [8.633, 3.37, 19.718], [6.987, 7.378, 21.703], [3.121, 7.666, 15.57], [10.345, 2.412, 15.314], [4.389, 6.27, 16.476], [1.736, 1.806, 23.518], [3.485, 0.66, 23.093], [5.18, 2.274, 18.071], [8.728, 7.063, 23.529], [0.334, 3.49, 17.39], [3.726, 6.571, 19.041], [6.533, 3.834, 17.682], [3.488, 9.905, 21.511], [6.983, 5.912, 23.098], [8.731, 3.248, 21.997], [9.712, 6.544, 16.01], [1.778, 0.519, 19.476], [7.112, 7.298, 16.402], [1.199, 8.068, 15.077], [6.981, 0.663, 23.097], [8.732, 8.498, 21.994], [3.54, 1.085, 17.761], [1.73, 4.615, 23.47], [8.736, 9.871, 23.462], [8.67, 9.19, 19.75], [0.087, 9.765, 19.372], [1.732, 8.496, 21.994], [7.139, 1.296, 18.369], [6.251, 9.283, 17.602], [4.814, 3.941, 13.25], [5.23, 1.811, 23.524], [5.231, 3.25, 21.996], [5.235, 8.496, 21.995], [1.726, 7.057, 23.524], [6.983, 9.908, 21.513], [10.478, 5.911, 23.1], [6.804, 10.084, 19.398], [5.18, 3.645, 19.781], [1.733, 3.248, 21.994], [3.479, 5.91, 23.102], [5.166, 8.756, 19.794], [8.73, 1.811, 23.524], [6.984, 4.656, 21.515], [1.669, 1.98, 18.041], [8.959, 9.509, 16.304], [8.613, 2.522, 16.407], [4.075, 5.436, 12.956], [7.301, 9.088, 16.166], [7.106, 3.396, 16.064], [3.252, 4.77, 16.084], [6.515, 6.497, 19.135], [3.063, 5.972, 14.326], [7.405, 0.806, 12.379], [10.336, 8.435, 16.233], [7.623, 4.9, 15.379], [4.487, 2.626, 14.406], [3.087, 3.308, 15.18], [5.647, 2.47, 15.827], [10.148, 1.031, 18.532], [2.159, 7.452, 18.65], [9.872, 0.713, 11.385], [1.895, 8.63, 19.927], [9.501, 6.737, 13.379], [8.774, 2.184, 18.272], [1.738, 5.818, 16.401]]}, "structure_after_r2SCAN": {"cell_angstrom": [10.5, 10.5, 29.0], "elements": "Si O O O O Si Si O O O Si O Si O O Si Si O Si Si O O O O O O O Si O O Si O O O O O O O Si O Si Si O O Si O Si O O O O Si O O O O Si O O O Si O O Si O O Si O O Si Si Si O Hf Hf O O O O O O O O Hf O Hf O O O O O Hf O Hf O Hf O O O O O Hf Hf O O Hf Hf O O O O O Hf Hf O O O O Hf Hf O O O O Hf Hf O O O O Hf Hf O O Hf Hf O Hf Hf O O O Hf O O Al Al Al Al O O O Ga O Al O O O Al O O O Ga O", "tags": "00000101101101110010101010110010110000110110010101101101111000011010010022122212111111222121212112212111221211122211112212211211122222211221221111111111111111111111", "positions_angstrom": [[2.89, 8.423, 6.046], [7.888, 6.806, 6.394], [8.286, 2.009, 7.373], [9.665, 8.575, 5.898], [4.387, 8.602, 5.471], [7.34, 3.571, 10.15], [6.776, 9.222, 8.928], [3.53, 2.696, 10.469], [1.437, 6.679, 12.468], [8.072, 8.752, 8.064], [8.962, 0.346, 12.675], [0.111, 5.546, 10.479], [1.938, 3.24, 7.113], [7.184, 10.379, 9.979], [7.798, 5.028, 10.726], [9.068, 5.924, 10.161], [1.843, 8.073, 8.587], [3.144, 2.26, 6.634], [8.69, 7.684, 12.39], [1.388, 6.0, 6.588], [4.894, 0.597, 10.781], [4.971, 0.527, 5.881], [4.659, 0.948, 13.667], [1.742, 9.541, 5.689], [8.733, 2.768, 10.215], [8.966, 5.626, 8.582], [8.959, 7.423, 10.775], [8.127, 6.01, 16.273], [0.643, 9.047, 8.046], [0.4, 2.81, 6.809], [10.09, 1.898, 10.361], [2.182, 4.626, 6.35], [5.658, 9.36, 12.264], [6.118, 2.73, 10.801], [7.006, 9.18, 5.636], [5.868, 2.868, 6.325], [1.496, 6.551, 8.119], [10.315, 5.756, 6.29], [5.191, 9.978, 13.921], [6.148, 8.095, 10.022], [8.16, 8.385, 6.469], [6.327, 0.162, 11.354], [1.117, 1.244, 16.158], [10.125, 0.452, 6.418], [8.85, 5.644, 6.959], [0.868, 2.776, 10.882], [0.329, 9.528, 6.508], [1.923, 7.73, 10.169], [4.987, 1.571, 8.385], [0.497, 8.155, 17.87], [4.092, 8.89, 14.372], [9.874, 1.693, 7.39], [6.525, 9.763, 14.748], [7.109, 7.332, 12.497], [2.157, 7.042, 5.611], [4.657, 6.756, 11.925], [5.848, 7.754, 11.604], [2.527, 5.014, 10.862], [8.973, 9.228, 12.784], [5.635, 9.435, 7.801], [4.702, 1.822, 6.792], [6.578, 3.609, 8.687], [3.113, 8.473, 7.663], [1.478, 6.318, 10.944], [9.537, 1.187, 13.895], [1.97, 3.516, 8.698], [2.174, 3.518, 10.27], [10.328, 1.296, 8.875], [8.047, 4.34, 6.495], [4.872, 1.996, 9.984], [7.188, 3.207, 7.217], [5.518, 9.542, 6.187], [3.457, 2.078, 21.61], [10.456, 0.607, 23.003], [0.161, 5.334, 17.582], [6.952, 2.077, 21.614], [5.201, 4.565, 23.379], [5.207, 7.006, 23.43], [1.868, 3.194, 19.696], [5.208, 9.814, 23.376], [1.368, 5.818, 19.031], [5.103, 0.785, 19.564], [8.57, 5.435, 17.788], [3.521, 10.071, 19.215], [3.534, 3.77, 17.587], [0.66, 6.042, 14.193], [10.453, 4.605, 21.422], [10.451, 7.328, 21.617], [10.461, 9.856, 21.418], [0.26, 4.139, 14.397], [1.709, 9.811, 23.373], [5.271, 7.378, 17.912], [3.454, 4.606, 21.424], [3.212, 4.635, 19.374], [10.454, 2.08, 21.616], [7.078, 4.618, 19.288], [3.242, 8.503, 17.465], [3.454, 7.326, 21.62], [8.702, 4.565, 23.378], [8.609, 3.31, 19.628], [6.959, 7.324, 21.611], [3.101, 7.67, 15.489], [10.356, 2.39, 15.257], [4.383, 6.259, 16.376], [1.708, 1.753, 23.426], [3.457, 0.607, 23.001], [5.16, 2.219, 17.983], [8.7, 7.009, 23.437], [0.324, 3.448, 17.292], [3.697, 6.53, 18.945], [6.527, 3.769, 17.599], [3.46, 9.851, 21.419], [6.955, 5.858, 23.006], [8.703, 3.195, 21.905], [9.704, 6.497, 15.941], [1.74, 0.456, 19.394], [7.112, 7.26, 16.314], [1.186, 8.04, 15.014], [6.953, 0.609, 23.005], [8.704, 8.445, 21.902], [3.504, 1.052, 17.695], [1.702, 4.561, 23.378], [8.708, 9.818, 23.37], [8.64, 9.13, 19.663], [0.052, 9.704, 19.286], [1.704, 8.442, 21.902], [7.115, 1.241, 18.278], [6.224, 9.24, 17.518], [4.878, 3.946, 13.194], [5.202, 1.758, 23.432], [5.203, 3.197, 21.904], [5.207, 8.443, 21.903], [1.698, 7.003, 23.432], [6.955, 9.854, 21.421], [10.45, 5.857, 23.008], [6.78, 10.038, 19.314], [5.17, 3.592, 19.693], [1.705, 3.195, 21.902], [3.451, 5.856, 23.009], [5.144, 8.708, 19.704], [8.702, 1.758, 23.432], [6.956, 4.602, 21.423], [1.626, 1.917, 17.975], [8.946, 9.468, 16.257], [8.604, 2.482, 16.326], [4.103, 5.423, 12.92], [7.292, 9.048, 16.105], [7.096, 3.346, 15.979], [3.254, 4.763, 15.992], [6.481, 6.43, 19.032], [3.058, 5.96, 14.253], [7.395, 0.798, 12.366], [10.316, 8.388, 16.16], [7.606, 4.857, 15.309], [4.502, 2.62, 14.324], [3.098, 3.31, 15.074], [5.641, 2.415, 15.743], [10.108, 0.975, 18.454], [2.134, 7.403, 18.564], [9.86, 0.684, 11.365], [1.869, 8.576, 19.839], [9.467, 6.694, 13.346], [8.74, 2.133, 18.181], [1.726, 5.785, 16.325]]}, "run_times": ["melt and quench of 2 cells with the learned potential PET-MAD, 64 runs (164 atoms): 2,020 to 6,448 s each on 4 vCPUs (AMD EPYC, Intel Xeon).", "r²SCAN relaxation, 128 runs (164 atoms): 102 to 666 s each on 16 vCPUs (AMD EPYC, Intel Xeon).", "HSE06 single point, 4 runs (164 atoms): 408 to 1,128 s each on 16 vCPUs (AMD EPYC, Intel Xeon)."]}